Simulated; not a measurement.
{"formula": "FeBr2", "space_group": "P-3m1", "property": "the electronic and static permittivities, Born charges and optical vibrations at Γ", "method": {"name": "the dielectric response, starting from the crystal as relaxed in B3LYP", "program": "Our DFT code for the ground state", "in_general": "Perturbation theory gives the electronic permittivity and, except in most magnets, the Born charges. Where it can't take the ground state's functional, another stands in. Harmonic vibrations give the ions' part. Against measurements, r²SCAN's electronic permittivity was typically 5% off (HSE06's 2%), at worst 31% high or 66% low, and the top frequency 3%. Across 120 crystals, r²SCAN's static permittivity was typically 4% off below 20, and 21% above. Our DFT code gives the electrons' response and force constants. A repeat uses VASP. Our own scripts take slopes where runs give only forces or Berry phases, impose symmetry and sum rules, find the modes, and apply Gonze and Lee's formulas."}, "caution": "Some of these results are doubtful; see the notes after them.", "values": {"electronic_permittivity": null, "static_permittivity": null, "refractive_index": null, "birefringence": null, "lowest_optical_vibration_at_Γ_in_cm⁻¹": null, "highest_vibration_at_Γ_without_the_longitudinal_shift_in_cm⁻¹": null, "highest_vibration_at_Γ_with_the_longitudinal_shift_in_cm⁻¹": null}, "structure": {"cell": {"a": 3.871, "c": 8.95}, "sites": [["Fe", "1a", 0, 0, 0], ["Br", "2d", "1/3", "2/3", 0.1656]], "relaxed_in": "B3LYP", "starting_structure": "a measured one from the Crystallography Open Database"}, "notes_on_the_results": {"notes": ["Permittivity: no result. Its electrons found their state only from a start with a U, so the response's own runs could settle in another."], "on_the_method": {"caveats": ["Its layers, chains or molecules are all but unbound in this functional, so its volume probably depends on where the relaxation stopped."]}}}